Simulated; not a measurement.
{"formula": "BeO", "space_group": "P6_3mc", "property": "lattice thermal conductivity", "of": {"temperature_K": 600}, "method": {"name": "the phonons' Boltzmann equation with three-phonon, four-phonon and isotope scattering, and wave-like tunnelling between branches, on forces from r²SCAN", "program": "The DFT code, phono3py 4.13 and FourPhonon 1.3, with our own scripts for the force constants", "known_error": "In our test of r²SCAN near 300 K on 44 crystals that are bonded in three dimensions, it lay typically 13% above single crystals' measured values and 50% above polycrystals', and one in ten was off by a factor of 2."}, "notes": ["The conductivity is a mean over directions, for the perfect lattice as it is at 0 K, whether or not that survives to this temperature.", "The force constants were fitted to the forces in 108 randomly displaced supercells, with Born charges found by perturbation theory with r²SCAN.", "The strongest bonds set the cubic forces' share, which says little of a loosely held atom.", "The carriers' medians are weighted by the heat that each mode carries, and that of the free path needn't be the product of the other two. These medians follow whichever modes still carry the heat, so more scattering can raise them.", "Branches are counted from the lowest at each wavevector.", "The phonons' mesh has 3,971 wavevectors, and a listed mode's share of the heat is that of all its equivalent wavevectors together. The modes nearest Γ also stand for the longer waves that the mesh misses, so their shares, and those of the lowest frequencies, depend on the mesh.", "The grains' walls are taken to scatter every phonon.", "Wavevectors q are in the reciprocal axes of the conventional cell.", "The remaining notes are on the crystal's structure and ground state.", "The gap in r²SCAN is typically 20 to 30% too narrow, by our tests."], "structure": {"cell": {"a": 2.69, "c": 4.37}, "sites": [["Be", "2b", "1/3", "2/3", 0], ["O", "2b", "1/3", "2/3", 0.3777]], "relaxed_in": "r²SCAN", "starting_structure": "a measured one from the Crystallography Open Database"}, "values": {"conductivity_W_per_m_K": 140, "conductivity_by_axis_W_per_m_K": {"a": 140, "b": 140, "c": 140}, "isotopically_pure_conductivity_W_per_m_K": 140, "conductivity_in_100_nm_grains_W_per_m_K": 97, "lattice_thermal_diffusivity_mm2_per_s": 29, "isochoric_heat_capacity_MJ_per_m3_K": 4.97, "heat_carriers": {"median_free_path_nm": 31, "median_speed_km_per_s": 6.5, "median_lifetime_ps": 4.7, "percent_of_heat_capacity_that_carries_half_the_heat": 12}, "frequency_below_which_heat_is_carried_cm-1": {"50%": 400, "90%": 570}, "percent_of_heat_by_frequency_cm-1": {"0 to 100": 9, "100 to 200": 13, "200 to 300": 11, "300 to 400": 18, "400 to 500": 26, "500 to 600": 18, "600 to 700": 4, "over 700": 2}, "percent_of_heat_by_branch": {"1": 20, "2": 22, "3": 22, "4": 16, "5": 13, "6": 4, "7 to 12": 2}, "modes_that_carry_the_most_heat": [{"branch": 3, "at": "q = (1/19, 0, 0)", "equivalent_wavevectors": 6, "frequency_cm-1": 94, "speed_km_per_s": 12, "lifetime_ps": 52, "percent_of_heat": 2.3}, {"branch": 3, "at": "q = (1/19, 0, 1/11)", "equivalent_wavevectors": 12, "frequency_cm-1": 122, "speed_km_per_s": 12, "lifetime_ps": 30, "percent_of_heat": 2.1}, {"branch": 2, "at": "q = (1/19, 0, 0)", "equivalent_wavevectors": 6, "frequency_cm-1": 56, "speed_km_per_s": 7.4, "lifetime_ps": 81, "percent_of_heat": 1.3}, {"branch": 1, "at": "q = (1/19, 0, 1/11)", "equivalent_wavevectors": 12, "frequency_cm-1": 74, "speed_km_per_s": 7.2, "lifetime_ps": 46, "percent_of_heat": 1.2}, {"branch": 1, "at": "q = (1/19, 0, 0)", "equivalent_wavevectors": 6, "frequency_cm-1": 53, "speed_km_per_s": 7.1, "lifetime_ps": 69, "percent_of_heat": 1.0}, {"branch": 2, "at": "q = (1/19, 0, 1/11)", "equivalent_wavevectors": 12, "frequency_cm-1": 81, "speed_km_per_s": 8.0, "lifetime_ps": 27, "percent_of_heat": 0.9}, {"branch": 2, "at": "q = (1/19, 1/19, 1/11)", "equivalent_wavevectors": 12, "frequency_cm-1": 110, "speed_km_per_s": 7.5, "lifetime_ps": 25, "percent_of_heat": 0.6}, {"branch": 1, "at": "q = (1/19, 1/19, 1/11)", "equivalent_wavevectors": 12, "frequency_cm-1": 109, "speed_km_per_s": 7.4, "lifetime_ps": 23, "percent_of_heat": 0.5}], "heat_capacity_weighted_anharmonic_linewidth_percent_of_frequency": 0.73, "cubic_forces_at_classical_thermal_displacements_percent_of_harmonic": 17, "four_phonon_percent_of_heat_carrying_phonons_scattering": 15, "tunnelling_percent_of_conductivity": 0}, "measured": ["The measured thermal conductivity of the lattice is 370 W/(m K), at 300 K (quoted by Toher et al., arXiv:1407.7789, 2014).", "Defects scatter too, so a real sample's value tends to lie below a perfect crystal's."], "ground_state": {"method": "r²SCAN", "program": "dft", "energy_above_hull_meV_per_atom": 0, "magnetic_order": "none"}, "notes_on_the_results": {"notes": ["The conductivity would be 27% higher without four-phonon scattering, and 10% lower in the relaxation-time approximation.", "Our own correction for the longest sound waves, which phono3py's mesh samples poorly, gives 4% of the conductivity.", "A separate calculation of its harmonic spectrum, by frozen waves, found no imaginary mode at its own wavevectors."]}, "run_times": {"this_property": ["Drawing of randomly displaced supercells: 1 s on 4 vCPUs (AMD EPYC).", "r²SCAN single point, 112 runs: from 2 s (20 atoms, 18 k-points) to 15 s (32 atoms, 36 k-points) on 4 vCPUs, summing to 7.2 min.", "r²SCAN DFPT permittivity and Born charges with their ground state (4 atoms, 486 k-points): 9 s on 4 vCPUs (Intel Xeon).", "phono3py and FourPhonon, phonon Boltzmann transport with three-phonon scattering and randomly sampled four-phonon processes, after a fit of force constants to given forces (4 atoms, 3,971 three-phonon q-points): 3.6 min on 16 vCPUs (AMD EPYC).", "Together these used 88 vCPU-minutes."]}}